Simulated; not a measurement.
{"formula": "ZrAuSn2", "space_group": "P4/mmm", "property": "relaxed structure and formation energy", "method": {"name": "r²SCAN", "program": "dft", "known_error": "On alloys and other crystals with few anions or none in our tests, it missed measured formation enthalpies by 0.05 eV per atom and volumes by 1.5% on average. Its competing phases and elements may have used any of our builds. Put on one zero, their energies agreed within 0.13 meV per atom in nine of ten, but about one magnetic run in fifty ended in another state."}, "notes": ["A learned potential took the relaxation's first steps, and DFT finished it. No distortion of lower symmetry was looked for, except any that an order of spins or orbitals brings, so the crystal may be unstable against one.", "The values with spin–orbit coupling rest on a further run, with no atom moved. All the others leave it out.", "The hull is built from a list of measured and predicted phases of these elements, in the same method. Most of those were relaxed by a learned potential and then loosely by DFT, which in a few left the potential's cell as it was.", "In our tests the cohesive energies of 22 transition metals missed by 0.4 eV per atom on average, and a compound carries its elements' errors in proportion.", "The states at the Fermi level are averaged over about 0.1 eV.", "The formation energy is relative to ω-Zr (lower in r²SCAN than its usual form), fcc Au and grey Sn.", "Our list of phases has no other structure of this formula, so none was compared.", "r²SCAN puts grey tin, the reference for Sn, about 0.1 eV per atom too far below white tin, the metal (against the real difference in Mehl et al., arXiv:2010.07168). So a metal's formation energy can be about 0.1 eV too high for each Sn atom, as our fit to measured intermetallics also finds, with a wide scatter. That changes its energy above the hull only where elemental Sn is a competing phase."], "structure": {"cell": {"a": 4.578, "c": 4.056}, "sites": [["Zr", "1a", 0, 0, 0], ["Au", "1c", 0.5, 0.5, 0], ["Sn", "2e", 0, 0.5, 0.5]], "relaxed_in": "r²SCAN", "before_relaxation": {"source": "a calculated one from the Alexandria database", "space_group": "P4/mmm", "cell": {"a": 4.588, "c": 4.112}, "sites": [["Zr", "1a", 0, 0, 0], ["Au", "1c", 0.5, 0.5, 0], ["Sn", "2e", 0, 0.5, 0.5]]}}, "values": {"formation_energy_eV_per_atom": -0.306, "energy_above_hull_meV_per_atom": 129, "cohesive_energy_eV_per_atom": 4.21, "band_gap_eV": 0.0, "states_at_fermi_level_per_eV_per_atom": 0.47, "unenhanced_sommerfeld_coefficient_mJ_per_K2_per_mol_of_atoms": 1.11, "density_g_per_cm3": 10.27, "volume_Å3_per_atom": 21.25, "magnetic_order": "none", "formation_energy_with_spin_orbit_eV_per_atom": -0.308, "band_gap_with_spin_orbit_eV": 0.0, "states_at_fermi_level_with_spin_orbit_per_eV_per_atom": 0.48, "dimensions_of_bonding": 3, "is_polar": false, "nearest_neighbours_Å": {"Au–Sn": 3.06, "Zr–Sn": 3.06}, "neighbours": {"Zr": "8 Sn at 3.06 Å and 4 Au at 3.24 Å [cuboctahedron]", "Au": "8 Sn at 3.06 Å and 4 Zr at 3.24 Å [cuboctahedron]", "Sn": "4 Zr at 3.06 Å, 4 Au at 3.06 Å and 4 Sn at 3.24 Å [cuboctahedron]"}, "lowest_mixture_of_other_formulas": [{"formula": "Zr3Au4Sn4", "space_group": "I-42m", "share_of_atoms": 0.688, "formation_energy_eV_per_atom": -0.515, "structure_is_from": "OQMD"}, {"formula": "ZrSn2", "space_group": "Fddd", "share_of_atoms": 0.188, "formation_energy_eV_per_atom": -0.434, "structure_is_from": "the Materials Project"}, {"formula": "Sn", "share_of_atoms": 0.125}], "energy_above_that_mixture_meV_per_atom": 129}, "notes_on_the_results": {"notes": ["No lower state came from starting with parallel or opposed spins."]}, "run_times": {"relaxation_and_ground_state": ["The learned potential PET-MAD, first guess at the structure, which DFT may not use (4 atoms): 6 s on 4 vCPUs (AMD EPYC).", "r²SCAN single point, 11 runs: from 4 s (4 atoms, 384 k-points, light settings) to 14 s (8 atoms, 192 k-points, spin-polarised, light settings) on 4 vCPUs, summing to 1.7 min.", "r²SCAN relaxation (4 atoms, 432 k-points, 5 steps): 18 s on 4 vCPUs (Intel Xeon).", "r²SCAN relaxation (4 atoms, 2,592 k-points, 5 steps): 12 s on 16 vCPUs (Intel Xeon).", "r²SCAN single point with band energies (4 atoms, 500 k-points, bands at 249 k-points): 15 s on 4 vCPUs (Intel Xeon).", "r²SCAN single point with density of states (4 atoms, 2,000 k-points): 31 s on 4 vCPUs (Intel Xeon).", "r²SCAN+SOC single point with density of states (4 atoms, 2,000 k-points): 22 s on 16 vCPUs (Intel Xeon).", "Together these used 21 vCPU-minutes."]}}